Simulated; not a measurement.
{"formula": "Sr3BiP", "space_group": "Pnma", "property": "lattice thermal conductivity", "of": {"temperature_K": 600}, "method": {"name": "the phonons' Boltzmann equation with three-phonon, four-phonon and isotope scattering, and wave-like tunnelling between branches, on forces from r²SCAN+rVV10", "program": "The DFT code, phono3py 4.13 and FourPhonon 1.3, with our own scripts for the force constants", "known_error": "In our test of r²SCAN near 300 K on 7 crystals with such strongly damped phonons, it was typically a factor of 1.4 from the measured value, and mostly too low."}, "notes": ["The crystal is taken as perfectly ordered, and any mixing of its elements on one kind of site, as in a solid solution, would usually lower the conductivity, and greatly if their masses differ widely.", "The conductivity is a mean over directions, for the perfect lattice as it is at 0 K, whether or not that survives to this temperature.", "The force constants were fitted to the forces in 70 randomly displaced supercells, with Born charges found by perturbation theory with r²SCAN.", "The strongest bonds set the cubic forces' share, which says little of a loosely held atom.", "The carriers' medians are weighted by the heat that each mode carries, and that of the free path needn't be the product of the other two. These medians follow whichever modes still carry the heat, so more scattering can raise them.", "Branches are counted from the lowest at each wavevector.", "The phonons' mesh has 315 wavevectors, and a listed mode's share of the heat is that of all its equivalent wavevectors together. The modes nearest Γ also stand for the longer waves that the mesh misses, so their shares, and those of the lowest frequencies, depend on the mesh. The four-phonon rates are sampled at random, so the lifetime and share of a mode that is scattered mostly that way can be far off.", "Tunnelling between branches is in the conductivity, and is left out of the shares of the heat and of the medians.", "An element's sites are numbered in the order in which the structure lists them.", "Wavevectors q are in the reciprocal axes of the conventional cell.", "The vibrations are calculated without spin–orbit coupling, which can shift them with such heavy atoms.", "The remaining notes are on the crystal's structure and ground state.", "Without spin–orbit coupling, the gap in r²SCAN+rVV10 of a compound of Pb, Bi or Po can be far wider than the real one, as it is in PbTe and Bi₂Te₃.", "With spin–orbit coupling a gap in r²SCAN+rVV10 is usually too narrow, so it needn't be nearer the real one than the gap without."], "caution": "Some of these results are doubtful; see the notes after them.", "values": {"conductivity_W_per_m_K": 0.47, "conductivity_by_axis_W_per_m_K": {"a": 0.47, "b": 0.51, "c": 0.42}, "isotopically_pure_conductivity_W_per_m_K": 0.47, "conductivity_in_100_nm_grains_W_per_m_K": 0.43, "conductivity_by_axis_within_one_100_nm_grain_W_per_m_K": {"a": 0.42, "b": 0.48, "c": 0.39}, "frequency_below_which_heat_is_carried_in_100_nm_grains_cm-1": {"50%": 52, "90%": 153}, "percent_of_heat_by_the_lowest_three_branches_in_100_nm_grains": 43, "lattice_thermal_diffusivity_mm2_per_s": 0.42, "isochoric_heat_capacity_MJ_per_m3_K": 1.11, "heat_carriers": {"median_free_path_nm": 2.2, "median_speed_km_per_s": 1.4, "median_lifetime_ps": 1.9, "percent_of_heat_capacity_that_carries_half_the_heat": 2.3}, "frequency_below_which_heat_is_carried_cm-1": {"50%": 35, "90%": 151}, "percent_of_heat_by_frequency_cm-1": {"0 to 20": 24, "20 to 40": 27, "40 to 60": 6, "60 to 80": 4, "80 to 100": 9, "100 to 120": 9, "120 to 140": 6, "140 to 160": 10, "160 to 180": 2, "over 180": 4}, "percent_of_heat_by_branch": {"1": 17, "2": 16, "3": 16, "4": 1, "5": 1, "6": 1, "7 to 60": 48}, "modes_that_carry_the_most_heat": [{"branch": 3, "at": "q = (1/7, 0, 0)", "equivalent_wavevectors": 2, "frequency_cm-1": 20, "speed_km_per_s": 3.2, "lifetime_ps": 17, "percent_of_heat": 3.9}, {"branch": 3, "at": "q = (1/7, 0, 1/9)", "equivalent_wavevectors": 4, "frequency_cm-1": 26, "speed_km_per_s": 3.0, "lifetime_ps": 10, "percent_of_heat": 3.2}, {"branch": 3, "at": "q = (0, 0, 1/9)", "equivalent_wavevectors": 2, "frequency_cm-1": 15, "speed_km_per_s": 3.1, "lifetime_ps": 17, "percent_of_heat": 2.6}, {"branch": 3, "at": "q = (1/7, 1/5, 0)", "equivalent_wavevectors": 4, "frequency_cm-1": 28, "speed_km_per_s": 2.9, "lifetime_ps": 7.1, "percent_of_heat": 2.2}, {"branch": 1, "at": "q = (1/7, 0, 1/9)", "equivalent_wavevectors": 4, "frequency_cm-1": 12, "speed_km_per_s": 1.7, "lifetime_ps": 21, "percent_of_heat": 2.0}, {"branch": 3, "at": "q = (0, 1/5, 0)", "equivalent_wavevectors": 2, "frequency_cm-1": 20, "speed_km_per_s": 3.1, "lifetime_ps": 8.8, "percent_of_heat": 1.9}, {"branch": 1, "at": "q = (1/7, 1/5, 1/9)", "equivalent_wavevectors": 8, "frequency_cm-1": 17, "speed_km_per_s": 1.6, "lifetime_ps": 11, "percent_of_heat": 1.9}, {"branch": 2, "at": "q = (0, 1/5, 0)", "equivalent_wavevectors": 2, "frequency_cm-1": 13, "speed_km_per_s": 2.1, "lifetime_ps": 17, "percent_of_heat": 1.7}], "heat_capacity_weighted_anharmonic_linewidth_percent_of_frequency": 6.3, "that_linewidth_without_four_phonon_scattering_percent": 3.7, "cubic_forces_at_classical_thermal_displacements_percent_of_harmonic": 28, "four_phonon_percent_of_heat_carrying_phonons_scattering": 21, "tunnelling_percent_of_conductivity": 32}, "structure": {"cell": {"a": 8.311, "b": 11.267, "c": 7.872}, "sites": [["Sr", "4c", 0.043, 0.25, 0.1076], ["Sr", "8d", 0.1959, 0.0546, 0.6923], ["Bi", "4c", 0.4317, 0.25, 0.9802], ["P", "4a", 0, 0, 0]], "relaxed_in": "r²SCAN+rVV10", "starting_structure": "a guess, made by putting other elements into another crystal's structure, and relaxing or resizing it with learned potentials"}, "ground_state": {"method": "r²SCAN+rVV10", "program": "dft", "energy_above_hull_meV_per_atom": 0, "magnetic_order": "none"}, "notes_on_the_results": {"notes": ["The conductivity would be 24% higher without four-phonon scattering, and unchanged in the relaxation-time approximation.", "Our own correction for the longest sound waves, which phono3py's mesh samples poorly, gives 9% of the conductivity.", "The grains' walls are taken to scatter every phonon. The conductivity in grains includes 0.15 W/(m K) of tunnelling, which was calculated again with the walls' scattering added to the modes' widths. The values by axis within one grain include tunnelling.", "Tunnelling isn't calculated again for the mean values without four-phonon scattering and with one isotope of each element, but is held at 0.15 W/(m K).", "By the fitted force constants, the lowest optical mode at Γ is 30 cm⁻¹, with 51% of its kinetic energy on Bi and 47% on Sr (46% on Sr2); and the lowest mode of the waves that double the cell, at q = (0, 1/2, 1/2), is 23 cm⁻¹, with 49% of its kinetic energy on Bi and 49% on Sr (33% on Sr1 and 16% on Sr2). Under 40 cm⁻¹ the fit can be off by tens of cm⁻¹, and can hide a weak instability. A mode can be low because its atoms are heavy, so these shares needn't show which atom is held most loosely.", "At 600 K its phonons are strongly damped. Heat then also shifts their frequencies, which is left out, and can change the value by a third or more.", "A separate calculation of its harmonic spectrum, by frozen waves, found no imaginary mode at its own wavevectors."]}, "run_times": {"this_property": ["Drawing of randomly displaced supercells: 2 s on 4 vCPUs (AMD EPYC).", "r²SCAN+rVV10 single point, 74 runs: from 9 s (60 atoms, 4 k-points) to 77 s (100 atoms, 2×2×2 k-mesh) on 16 vCPUs, summing to 36 min.", "r²SCAN DFPT permittivity and Born charges with their ground state (20 atoms, 36 k-points, 144-point k-mesh for the density and further k-points of its own for the field's response): 2.8 min on 16 vCPUs (AMD EPYC).", "phono3py and FourPhonon, phonon Boltzmann transport with three-phonon scattering and randomly sampled four-phonon processes, after a fit of force constants to given forces (20 atoms, 315 three-phonon q-points): 5.0 min on 16 vCPUs (AMD EPYC).", "Together these used 12 vCPU-hours."]}}